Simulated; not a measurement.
{"film": "amorphous InGaZnO₄ of low density (5.24 g/cm³)", "defect": "one added H", "method": "Plane-wave PAW DFT in VASP 6.6.1, with the potentials In_d, Ga_d_GW, Zn, O and H, at 450 eV, in a periodic amorphous cell of about 72 metal atoms, made self-consistent at the one k-point (¼, ¼, ¼). Each run begins with a rough one in PBEsol, which in a charged cell gives a BRMIX warning, as it starts from neutral atoms. Every run is a single point at a structure that r²SCAN relaxed in our DFT code, in a cell that a learned potential had quenched. A defect's structure is a minimum from a search about one site. It needn't be the lowest there, nor its charge the stable one. The cell has one defect for about 100 O, and a uniform background cancels any charge. Its O are matched to the perfect film's by the least movement, which also names any vacant site, and a distance from the defect is from the nearest of that site and its H. r²SCAN and LAK are meta-GGAs, and HSE06 is a screened hybrid. A hyperfine coupling, as ESR or ENDOR sees it, is between the cell's one unpaired electron and a nucleus, with the atoms at rest, scalar relativity and no spin–orbit coupling. It has an isotropic (Fermi contact) part and a dipolar one, and its principal values include both. The core's polarisation is included for O, and left out for the metals. The nuclear g-factors are 5.586 for ¹H, −0.758 for ¹⁷O, 1.231 for ¹¹⁵In, 1.344 for ⁶⁹Ga and 0.350 for ⁶⁷Zn, from PySCF's table. An atom's spin is that within its own sphere, so the atoms' spins add up to less than one, and H's small sphere holds only about 37% of a neutral H atom's. The spread is the share of the atoms over which the spin lies, by the participation ratio of their spins' sizes. The pattern's standard deviation is that in field of all the ESR lines together, resolved splittings included, from the couplings of all the cell's In, Ga and H, taken as those isotopes, over all directions, at a g of 2 and in a much greater field. It isn't one line's width, and where one nucleus gives most of it, ESR may see separate lines. In, Ga and Zn count as bonded to O within 2.65, 2.35 and 2.5 Å, and to H within 2.45, 2.2 and 2.25, and H to O within 1.3.", "film's_making": "The film is modelled by 8 cubic, periodic and stoichiometric cells of 168 atoms, with no surface and no hydrogen of their own. A learned potential cooled each from a melt, at 10 K/ps from 1,900 to 700 K, in a swollen box that it then released, which left it less dense, with wider voids. r²SCAN relaxed the cells to zero pressure, though a cube keeps a shear stress of about 1 GPa, and aged them: it put a vacancy (neutral, and +2) or a proton at each O, or a hydride beside each metal atom, relaxed, undid that and relaxed again, and kept any form that was over 0.04 eV lower with no O–O or metal–metal bond. A wider search can still find lower ones. A sputtered or ALD film isn't made so, and its structure may differ.", "known_errors": "Such a form is almost never the stable one, and many sites have none. Of about 2,100, 99% lay over the mean of the two neighbouring charges in HSE06, and a neutral H atom by 1.7 to 3.2 eV. In eight small radicals in r²SCAN, each element's largest principal values were on average within 3% of those of PySCF with all electrons. In another, whose spin lies in a p orbital of O, r²SCAN's isotropic part there was 50% too large, and HSE06's 4%. At a Zn with spin in its d shell, the core's term that is left out can exceed the isotropic coupling. In six defects' cells in r²SCAN, four k-points moved the largest isotropic coupling by at most 3%, though in three the gap closed, so a larger cell, which wasn't tried, might not hold the electron so. LAK's and HSE06's values are at r²SCAN's structure, and would differ at their own. No second code has repeated a film.", "lab_check": "Against the largest principal values at ten nuclei, of interstitial Zn in ZnSe, H in CaF₂, muonium in MgO and the radicals ZnH, GaO and InO, HSE06's median miss was 5%, with eight within 30%, which passes our bars of 15% and three quarters. r²SCAN's was 5%, and LAK's 6%. But the only Ga and In among them, in GaO and InO, were 46 and 68% too small in HSE06, 30 and 44% in r²SCAN, and 10 and 12% in LAK. We found no measured coupling of a vacancy, or in a film.", "series": "Hyperfine couplings: added H atoms in amorphous InGaZnO₄ of low density (5.24 g/cm³)", "cell": {"name": "cell 7, site 102", "atoms_with_no_defect": "In24 Ga24 Zn24 O96", "side_Å": 13.43, "film's_density_g/cm³": 5.24}, "charge": "0", "hydrogen_is": "H on metal", "electrons": "one fewer than O²⁻, OH⁻, H⁻ and H₂ need, as with a neutral H atom or a hole on O", "spin's_spread": {"r²SCAN": 0.028, "LAK": 0.03, "HSE06": 0.024}, "atom_with_the_most_spin_in_its_sphere": {"r²SCAN": "H 168", "LAK": "H 168", "HSE06": "H 168"}, "nuclei,_which_are_any_H_and_the_atoms_with_the_most_spin_or_contact_density": [{"nucleus": "¹H of atom 168", "neighbours_(and_how_many_O_each_metal_has)": "Zn at 1.76 Å (4 O); nearest O at 2.49 and 2.56 Å", "spin_in_s,_p_and_d": {"r²SCAN": "0.282 0.001 0.000", "LAK": "0.281 0.001 0.000", "HSE06": "0.305 0.001 0.000"}, "isotropic_coupling_MHz": {"r²SCAN": 1078, "LAK": 1067, "HSE06": 1150}, "principal_values_MHz": {"r²SCAN": [1075, 1078, 1080], "LAK": [1065, 1067, 1069], "HSE06": [1147, 1150, 1153]}}, {"nucleus": "⁶⁷Zn of atom 49", "neighbours": "O at 1.90, 1.95, 2.03 and 2.30 Å; H at 1.76 Å; nearest metal Ga at 2.90 Å", "from_the_defect_Å": 1.76, "in_the_perfect_film": "O at 1.88, 1.92, 1.96 and 2.37 Å; nearest metal Ga at 2.90 Å", "moved_from_there_Å": 0.27, "spin_in_s,_p_and_d": {"r²SCAN": "-0.007 0.030 0.070", "LAK": "-0.008 0.028 0.075", "HSE06": "-0.003 0.034 0.059"}, "isotropic_coupling_MHz": {"r²SCAN": -38.7, "LAK": -42.7, "HSE06": -24.4}, "principal_values_MHz": {"r²SCAN": [-13.5, -44.8, -58.0], "LAK": [-16.7, -48.6, -62.8], "HSE06": [0.7, -31.7, -42.1]}}, {"nucleus": "¹⁷O of atom 108", "neighbours_(and_how_many_O_each_metal_has)": "Ga at 1.82 Å (4 O), Zn at 1.90 Å (4 O), In at 2.15 Å (5 O)", "from_the_defect_Å": 2.56, "in_the_perfect_film": "Ga at 1.82 Å (4 O), Zn at 1.88 Å (4 O), In at 2.16 Å (5 O)", "moved_from_there_Å": 0.04, "spin_in_s,_p_and_d": {"r²SCAN": "0.005 0.084 0.000", "LAK": "0.005 0.090 0.000", "HSE06": "0.005 0.076 0.000"}, "isotropic_coupling_MHz": {"r²SCAN": -37.5, "LAK": -42.1, "HSE06": -36.6}, "principal_values_MHz": {"r²SCAN": [-21.2, -21.6, -69.8], "LAK": [-26.0, -26.1, -74.3], "HSE06": [-21.8, -22.1, -66.0]}}, {"nucleus": "¹⁷O of atom 139", "neighbours_(and_how_many_O_each_metal_has)": "Ga at 1.85 Å (4 O), In at 2.16 Å (6 O), In at 2.24 Å (6 O), Zn at 2.30 Å (4 O)", "from_the_defect_Å": 2.74, "in_the_perfect_film": "Ga at 1.85 Å (4 O), In at 2.15 Å (6 O), In at 2.23 Å (6 O), Zn at 2.37 Å (4 O)", "moved_from_there_Å": 0.02, "spin_in_s,_p_and_d": {"r²SCAN": "0.002 0.059 0.000", "LAK": "0.003 0.060 0.000", "HSE06": "0.003 0.054 0.000"}, "isotropic_coupling_MHz": {"r²SCAN": -19.1, "HSE06": -18.0}, "principal_values_MHz": {"r²SCAN": [-7.5, -7.8, -42.0], "LAK": [-10.8, -11.2, -43.6], "HSE06": [-7.3, -7.6, -39.2]}}, {"nucleus": "¹¹⁵In of atom 1", "neighbours": "O at 1.98, 2.05, 2.11 and 2.20 Å; nearest metal Zn at 3.26 Å", "from_the_defect_Å": 2.74, "in_the_perfect_film": "O at 1.97, 2.05, 2.11 and 2.21 Å; nearest metal Ga at 3.30 Å", "moved_from_there_Å": 0.02, "spin_in_s,_p_and_d": {"r²SCAN": "-0.003 -0.003 0.000", "LAK": "-0.003 -0.004 0.000", "HSE06": "-0.003 -0.003 0.000"}, "isotropic_coupling_MHz": {"r²SCAN": -68.1, "LAK": -68.6, "HSE06": -65.1}, "principal_values_MHz": {"r²SCAN": [-66.7, -67.4, -70.2], "LAK": [-67.2, -68.1, -70.3], "HSE06": [-63.8, -64.5, -66.9]}}, {"nucleus": "¹¹⁵In of atom 13", "neighbours": "O at 2.11, 2.14, 2.16, 2.17, 2.25 and 2.30 Å; nearest metal Zn at 3.06 Å", "from_the_defect_Å": 2.96, "in_the_perfect_film": "O at 2.12, 2.14, 2.15, 2.17, 2.26 and 2.29 Å; nearest metal Zn at 3.06 Å", "moved_from_there_Å": 0.0, "spin_in_s,_p_and_d": {"r²SCAN": "-0.001 -0.002 -0.001", "LAK": "-0.001 -0.002 -0.001", "HSE06": "-0.001 -0.002 0.000"}, "isotropic_coupling_MHz": {"r²SCAN": -32.6, "LAK": -32.3, "HSE06": -34.3}, "principal_values_MHz": {"r²SCAN": [-31.3, -32.3, -34.3], "LAK": [-30.8, -32.2, -34.0], "HSE06": [-33.0, -33.9, -36.0]}}, {"nucleus": "¹¹⁵In of atom 12", "neighbours": "O at 2.05, 2.07, 2.11, 2.15 and 2.17 Å; nearest metal Zn at 3.05 Å", "from_the_defect_Å": 3.72, "in_the_perfect_film": "O at 2.05, 2.07, 2.11, 2.16 and 2.17 Å; nearest metal Zn at 3.04 Å", "moved_from_there_Å": 0.01, "spin_in_s,_p_and_d": {"r²SCAN": "-0.001 -0.001 0.001", "LAK": "-0.002 -0.001 0.001", "HSE06": "-0.001 -0.001 0.000"}, "isotropic_coupling_MHz": {"r²SCAN": -37.9, "LAK": -40.8, "HSE06": -29.3}, "principal_values_MHz": {"r²SCAN": [-37.3, -37.5, -38.8], "LAK": [-40.1, -40.6, -41.8], "HSE06": [-28.9, -29.1, -30.0]}}], "ESR_pattern's_standard_deviation_mT": {"whole": {"r²SCAN": 21.3, "LAK": 21.2, "HSE06": 22.2}, "without_the_nucleus_that_adds_most": {"r²SCAN": 9.1, "LAK": 9.2, "HSE06": 8.5}}, "run_times": ["r²SCAN single point with spin, and hyperfine couplings, in VASP (169 atoms): 1,968 s on 16 vCPUs (AMD EPYC).", "LAK single point with spin, and hyperfine couplings, in VASP (169 atoms): 2,670 s on 16 vCPUs (AMD EPYC).", "HSE06 single point with spin, and hyperfine couplings, in VASP (169 atoms): 4,436 s on 32 vCPUs (Intel Xeon)."]}